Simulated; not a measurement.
{"step": "SiH3Cl* → SiH3* + Cl*", "face": "tetragonal MoSi₂(110)", "about": "Part of a network of reactions for the thermal atomic layer deposition of MoSi2 on itself. The slab was cut from the crystal at rev-vdW-DF2's lattice (a = 3.215, c = 7.867 Å), and is 6.8 Å thick, with its lowest 50% of atoms held and Mo and Si outermost. In rev-vdW-DF2 its surface energy is 8% above that of the lowest face that was tried, (112), at chemical potentials midway between those of the film's equilibria with its two neighbouring solids. In rev-vdW-DF2's tests of this slab with Cl, CO and an adatom, a finer k-mesh than the energies' moved an energy of adsorption by up to 0.005 eV (0.2%), a wider cell (where the site was the same) by 0.007 eV (0.3%), and more held layers by 0.04 eV (2.1%), where the percentages are of those energies' mean size. The film is taken to be this form of the crystal, though it may grow in another, or be amorphous.", "method": "Plane-wave PAW DFT in our DFT code. rev-vdW-DF2 made the structures and vibrations, from starts that learned potentials proposed, and r²SCAN+rVV10, optB88-vdW and RPBE are single points on those structures. optB88-vdW is close kin to rev-vdW-DF2, so their agreement shows little, and RPBE has no dispersion, so it binds large fragments too weakly. A star marks what is adsorbed. Each fragment is alone in its cell on a clean face, where a film that grows is crowded and rough. Energies are electronic, with no zero-point energy unless they say so. The slab is Mo28Si56, with its lowest 42 atoms held, in a cell of 1.25 nm² by 22.5 Å, with a dipole correction. Its k-mesh is 2×2 shifted for structures and 3×3 for energies, which are extrapolated from a Gaussian smearing of 0.2 eV. Each energy had a search for lower electronic states. rev-vdW-DF2's also tested for a magnet, and the other methods have spin only where it found one. Wavenumbers are with the slab held still, so by the reduced mass the stretch of a bond to one of its atoms is too low, by up to about half where that atom is much the lighter. Reactants and products are each at their lowest found, and apart, from runs that aren't among those timed here. For a metal complex that any cycle doses, a whole silane, H2, O2, O3 and N2O, that is only among the forms in which it lands from the gas. Free molecules and solids were relaxed in rev-vdW-DF2 too, in cells and meshes of their own, and each method has one cutoff for them and the slab. Atoms count as bonded within 1.22 times the sum of their covalent radii plus 0.1 Å, and hollows of different stacking aren't told apart.", "search": "The learned potential PET-MAD began 18 scans and 40 guesses with the bonds half made, and refined the lowest, which it also tried at 24 other places. Another learned potential climbed from 32 copies of the lowest tops. DFT tried 3 of the lowest paths, and a lower one may exist. Moves between sites and conformers are taken to be faster than the step. One calculator jumped between all these structures, which is the likely cause of any warning on its trajectory's energy.", "known_errors": ["Against 15 barriers of small molecules on Ru, Rh, Ir and NiAl, derived from measurements (three are those of functionals that match molecular beams, one of them RPBE), the mean absolute error was 0.41 eV (46% of the mean size) in rev-vdW-DF2, 0.50 (55%) in r²SCAN+rVV10, 0.35 (39%) in optB88-vdW and 0.16 (18%) in RPBE. On average rev-vdW-DF2 put the 7 from the gas 0.56 eV (77%) too low, the 5 splittings on the surface 0.29 eV (31%) too low and the 3 recombinations 0.28 eV (22%) too high. In rev-vdW-DF2, 29 differences between them of over 0.2 eV (0.87 on average) were 58% off, and 86% had the right sign. So rev-vdW-DF2 missed our pass mark (0.2 eV and 25%, with differences under 50% off and 85% right in sign). RPBE met it. Trends between faces are barely tested. No measured case had a halogen, a precursor or a large ligand, or was on Mo or a silicide.", "A random 162 steps were searched again on PET-MAD alone, about three times as hard and from another seed. In rev-vdW-DF2 its top was over 0.1 eV lower (about 14% of a typical barrier) in 24, and that much higher in 11. Only 10 of the lower ones were converged saddles that lead to the products, and those were at most 0.5 eV lower.", "As a test of the program alone, VASP made r²SCAN+rVV10 single points on the same structures for 1099 steps of smaller fragments without spin. Its barriers differed from our DFT code's by a mean 0.004 eV (0.6% of their mean size), and by at most 0.03."], "outcome": "The top is a saddle that was converged on DFT's forces, with a negative curvature along its mode. DFT relaxations from its two sides gave the structures before and after it. Those could stop at 0.05 eV/Å, so either may be a shelf and no true minimum.", "top_above_the_reactants_eV": {"rev-vdW-DF2": 0.12, "r²SCAN+rVV10": 0.13, "optB88-vdW": 0.12, "RPBE": 0.13, "range": "0.01 eV, 8% of their mean size (0.01 eV without RPBE)"}, "top_above_the_free_molecule_eV": {"rev-vdW-DF2": -1.49, "r²SCAN+rVV10": -1.5, "optB88-vdW": -1.41, "RPBE": -0.57, "range": "0.93 eV, 75% of their mean size (0.09 eV without RPBE)", "signs": "agree"}, "reaction_energy_eV": {"rev-vdW-DF2": -0.11, "r²SCAN+rVV10": -0.1, "optB88-vdW": -0.15, "RPBE": -0.18, "range": "0.08 eV, 59% of their mean size (0.05 eV without RPBE)", "signs": "agree"}, "rates": {"about": "By transition-state theory, at kT/h over the highest in free energy of the top and the two sides, with no tunnelling, diffusion or count of equivalent paths. Where two fragments meet, a constant is per site, and is to be multiplied by both coverages. The adsorbate's atoms vibrate harmonically on a rigid slab, with imaginary modes and those under 50 cm⁻¹ raised to that, which understates the entropy of what is loosely bound.", "°C": [200, 300, 400], "forward": {"rev-vdW-DF2_zero_point_change_to_the_top_eV": -0.01, "rev-vdW-DF2_prefactor_over_the_top_at_300_°C_per_s": "5.0e+12", "log10_rate_constant_per_s": {"rev-vdW-DF2": [11.6, 11.8, 11.9], "r²SCAN+rVV10": [11.4, 11.6, 11.8], "optB88-vdW": [11.6, 11.8, 11.9], "RPBE": [11.4, 11.6, 11.8], "range": [0.2, 0.2, 0.1], "range_without_RPBE": [0.2, 0.2, 0.1]}}, "backward": {"rev-vdW-DF2_zero_point_change_to_the_top_eV": 0.0, "rev-vdW-DF2_prefactor_over_the_top_at_300_°C_per_s": "3.3e+12", "log10_rate_constant_per_s": {"rev-vdW-DF2": [10.0, 10.5, 10.8], "r²SCAN+rVV10": [10.0, 10.5, 10.8], "optB88-vdW": [9.7, 10.2, 10.6], "RPBE": [9.1, 9.7, 10.2], "range": [0.9, 0.8, 0.6], "range_without_RPBE": [0.3, 0.3, 0.2]}}, "from_the_gas": {"about": "Of an ideal gas that is trapped at every collision, and then either leaves or takes this step, on 15 sites a nm².", "collisions_per_site_and_s_at_10_Pa": [9900.0, 9000.0, 8300.0], "log10_chance_per_collision": {"rev-vdW-DF2": [0.0, 0.0, 0.0], "r²SCAN+rVV10": [0.0, 0.0, 0.0], "optB88-vdW": [0.0, 0.0, 0.0], "RPBE": [0.0, 0.0, -0.1], "range": [0.0, 0.0, 0.1], "range_without_RPBE": [0.0, 0.0, 0.0]}}}, "in_rev-vdW-DF2": {"apart": {"SiH3Cl*": "Si to 1 Mo; H to 1 Mo; Cl to 1 Mo", "Cl*": "Cl to 1 Mo", "SiH3*": "Si to 1 Mo and 1 Si; H to 1 Mo"}, "along_the_path": {"before": {"eV_against_the_top_on_the_structures_mesh": -0.1, "parting_Si1–Cl5_Å": 2.43, "bonded": "Si to 1 Mo; H to 1 Mo; Cl to 1 Mo"}, "top": {"eV_against_the_top_on_the_structures_mesh": 0.0, "parting_Si1–Cl5_Å": 2.78, "bonded": "Si to 1 Mo and 2 Si; H to 1 Mo; Cl to 1 Mo"}, "after": {"eV_against_the_top_on_the_structures_mesh": -0.08, "parting_Si1–Cl5_Å": 3.18, "bonded": "Si to 1 Mo and 2 Si; H to 1 Mo; Cl to 1 Mo"}}, "at_the_top": {"bonds_to_the_slab_Å": {"Si1–Mo(s)": [2.57], "Si1–Si(s)": [2.71, 2.72], "H4–Mo(s)": [1.87], "Cl5–Mo(s)": [2.48]}, "own_bonds_Å": {"Si1–H2": 1.5, "Si1–H3": 1.5, "Si1–H4": 1.67}, "bader_charge_e": -0.62, "bader_charges_e": {"Si1": 1.78, "H2": -0.62, "H3": -0.62, "H4": -0.56, "Cl5": -0.6}, "work_function_eV": {"clean": 4.45, "with_it": 4.75}, "d_band_centre_of_the_bonded_atoms_when_clean_eV": -0.11, "largest_move_of_a_slab_atom_Å": 0.14, "wavenumbers_cm-1": "69i 57 110 113 232 265 361 468 648 715 889 1282 1403 2113 2127", "structure_Å": "Si1 0.00 0.00 2.10; H2 -1.23 0.11 2.94; H3 1.18 -0.34 2.95; H4 0.30 1.61 1.80; Cl5 -0.52 -2.71 2.43; Si(s) 1.20 -1.09 -0.08; Si(s) -1.51 -0.57 -0.08; Mo(s) 0.26 1.37 -0.05; Mo(s) -0.58 -3.03 -0.03"}}, "doubts": ["Some of these results are doubtful; see the notes after them."], "notes_on_the_results": {"doubts": ["On PET-MAD the molecule broke as it landed in 16 of 40 tries, so it probably also has a faster way to split than this one."]}, "run_times": ["a search for a fragment's poses with the learned potential PET-MAD (89 atoms): 419 s on 16 vCPUs (Intel Xeon).", "a search for a step's saddles with the learned potential PET-MAD (89 atoms): 1,155 s on 16 vCPUs (Intel Xeon).", "rev-vdW-DF2 search for a saddle and its ends in our DFT code, with the learned potential PET-MAD choosing the steps, 2 runs (89 atoms): 431 to 945 s each on 16 vCPUs (AMD EPYC).", "rev-vdW-DF2 relaxation of a slab in our DFT code (84 atoms): 23 s on 16 vCPUs (AMD EPYC).", "rev-vdW-DF2 single point on a slab in our DFT code, with a search for lower electronic states, 3 runs (84 to 89 atoms): 35 to 384 s each on 16 vCPUs (AMD EPYC, Intel Xeon).", "r²SCAN+rVV10 single point on a slab in our DFT code, with a search for lower electronic states, 2 runs (84 to 89 atoms): 180 to 251 s each on 16 vCPUs (Intel Xeon).", "optB88-vdW single point on a slab in our DFT code, with a search for lower electronic states, 2 runs (84 to 89 atoms): 63 to 79 s each on 16 vCPUs (Intel Xeon).", "RPBE single point on a slab in our DFT code, with a search for lower electronic states, 2 runs (84 to 89 atoms): 41 to 101 s each on 16 vCPUs (Intel Xeon).", "searches for saddles and their ends with a learned potential, and not DFT (89 atoms): 16 s on one shared H100.", "rev-vdW-DF2 force constants of an adsorbate by finite differences in our DFT code (89 atoms): 423 s on 16 vCPUs (Intel Xeon)."]}